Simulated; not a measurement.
{"material": "amorphous Ge₅S₈₁Te₁₄", "family": "infrared chalcogenide glasses", "design": {"base": "S", "second": "Te", "second_percent": 14, "third": "Ge", "third_percent": 5, "fourth": null, "fourth_percent": 0}, "nominal_atomic_percent": {"Ge": 5.0, "S": 81.0, "Te": 14.0}, "method": "A learned potential (a NEP) cooled 6 melts of about 100 atoms (starting temperature 1200 K) at 0.7 K/ps, under 0.3 GPa, and another, PET-MAD, annealed them. r²SCAN+rVV10 then relaxed each glass's atoms and volume at 0 K. The melts were cooled under a load, which was chosen to bring six trial glasses near their measured densities. So fast a quench leaves more disorder than a real glass has, and the composition may really crystallise or unmix. VASP then calculated the cells in r²SCAN+rVV10 at one k-point, without spin. A learned potential proposes how the ions follow a strain or a field, and directions in which it slides are pinned. That can leave one cell's modulus a fifth too high. The moduli are Voigt's averages, an upper bound. Neighbours are counted within 0.4 Å of the sum of their covalent radii but not across four-membered rings, and their means are over the atoms. The mean bond length averages each kind of bond's median. The formation energy is from the elements' crystals and molecules, with no correction. The electrons' responses are plain r²SCAN's. The spectrum is of independent electrons on a finer mesh, with the empty bands raised by HSE06's shift. Tauc's line is fitted where α is 100,000 to 400,000 per cm. The index is at 1550 nm, from that spectrum alone. The index leaves out the defects' absorption, below the Tauc gap or under 0.25 eV in r²SCAN. A nearly gapless cell's index can be a fifth from the others'.", "check_against_measurements": {"summary": "Against measurements on chalcogenide films and glasses, this method's mean error, and its root-mean-square error in a change, were: density 3% low and 4% (32 cases, and 1 with no value); Young's modulus 14% low and 20% (32 cases); index 7% high and 11% (18 cases); dielectric constant κ 4% high and 24% (8 cases, and 2 with no value); Tauc gap 22% low and 29% (27 cases). Over amorphous materials of all sorts, they were 1% high and 2% for 50 bond lengths, and 1% high and 13% for 53 coordination numbers. Between like materials the Tauc gap did no better than predicting no change. There were too few cases to judge dielectric constant κ. No formation energy or thermal conductivity was compared.", "properties": {"density": {"bar": "met", "least_change_taken_as_resolved": "10%"}, "Young's modulus": {"bar": "missed, with an error in a change of 20%, against a bar of 13% and 44% for predicting no change", "least_change_taken_as_resolved": "22%"}, "refractive index": {"bar": "missed, with an error in a change of 11%, against a bar of 3.5% and 22% for predicting no change", "least_change_taken_as_resolved": "13%"}, "mean bond length": {"bar": "missed, with an error in a change of 2.7% among films, against a bar of 2% and 22% for predicting no change", "least_change_taken_as_resolved": "4%"}, "mean coordination number": {"bar": "missed, with an error in a change of 13% (15% among films), against a bar of 10% and 69% for predicting no change", "least_change_taken_as_resolved": "17%"}}, "failed": {"Tauc gap, between like materials": "an error in a change of 29%, against a bar of 9% and 24% for predicting no change"}}, "remarks": ["Tauc's line is fitted to the cells' mean r²SCAN spectrum of independent electrons, raised by that much, where α is 100,000 to 400,000 cm⁻¹."], "density_g_per_cm3": {"mean": 2.799, "standard_error": 0.01, "cells": 5}, "youngs_modulus_gpa": {"mean": 10.74, "standard_error": 0.784, "cells": 4}, "refractive_index": {"mean": 2.496, "standard_error": 0.046, "cells": 4}, "tauc_gap_ev": {"mean": 1.369, "standard_error": 0.206, "cells": 4}, "mean_coordination": {"mean": 2.124, "standard_error": 0.018, "cells": 5}, "mean_bond_length_angstrom": {"mean": 2.217, "standard_error": 0.009, "cells": 5}, "formation_energy_ev_per_atom": {"mean": 0.061, "standard_error": 0.001, "cells": 5}, "neighbours": {"Ge": {"S": {"number": 4.0, "median_distance_angstrom": 2.25}}, "S": {"Ge": {"number": 0.247, "median_distance_angstrom": 2.25}, "S": {"number": 1.388, "median_distance_angstrom": 2.052}, "Te": {"number": 0.336, "median_distance_angstrom": 2.474}}, "Te": {"S": {"number": 1.943, "median_distance_angstrom": 2.474}, "Te": {"number": 0.4, "median_distance_angstrom": 2.793}}}, "spectrum": {"note": "Near and below the gap it includes the defect states that so fast a quench leaves.", "photon_energy_ev": [0.4, 0.9, 1.4, 1.9, 2.4, 2.9, 3.4, 3.9, 4.4], "epsilon_2": [0.0, 1.602, 1.005, 1.538, 2.904, 4.225, 5.357, 5.774, 5.73]}, "notes_on_the_results": {"remarks": ["Cell 1 gave no ions' response. The learned potential, which proposes the ions' moves, kept sliding into other minima.", "Cell 2 gave no response to a field. Its gap in r²SCAN is under 0.25 eV, which is too narrow for a finite field.", "Cell 2 gave no elastic constants. The learned potential, which proposes the ions' moves, kept sliding into other minima.", "Cell 3 gave no response to a field. Its Born charges missed their sum rule by over 0.1 e an atom, as a stalled run's can, and it is left out.", "Cell 4 gave no response to a field. Its gap in r²SCAN is under 0.25 eV, which is too narrow for a finite field.", "Cell 5 gave no relaxation. The relaxation stalled.", "HSE06's highest filled and lowest empty levels at Γ, which may be a defect's, lie 1.27, 0.16, 1.15, 0.17 eV apart in the cells. It puts the six levels on each side of the gap 0.49 eV further apart, on average, than r²SCAN does.", "The cells' own indices are 2.502, 2.414, 2.618, 2.445, and those cells' mean density is 2.798 g/cm³."]}, "run_times": ["melt and quench on a learned NEP in LAMMPS, and an anneal on PET-MAD-S 1.6, 6 runs (100 atoms): 781 to 1,518 s each on 4 vCPUs (AMD EPYC).", "r²SCAN+rVV10 relaxation in VASP, 6 runs (100 atoms): 491 to 2,198 s each on 16 vCPUs (AMD EPYC).", "r²SCAN response to a field in VASP, 2 runs (100 atoms): 1,800 to 2,002 s each on 16 vCPUs (AMD EPYC).", "a step, with no result: 369 s on 16 vCPUs (AMD EPYC).", "r²SCAN+rVV10 elastic constants in VASP, 4 runs (100 atoms): 1,135 to 1,874 s each on 16 vCPUs (AMD EPYC).", "HSE06 levels in VASP, 4 runs (100 atoms): 90 to 1,306 s each on 16 vCPUs (AMD EPYC, Intel Xeon).", "r²SCAN optical spectrum in VASP, 4 runs (100 atoms): 424 to 1,229 s each on 16 vCPUs (AMD EPYC).", "r²SCAN response to a field in VASP, with no result, 2 runs: 108 to 109 s each on 16 vCPUs (AMD EPYC).", "r²SCAN+rVV10 elastic constants in VASP, with no result: 268 s on 16 vCPUs (Intel Xeon)."]}